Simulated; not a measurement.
{"formula": "Ca6Mg5Zn", "space_group": "Cmmm", "property": "optical response and colour of a metal", "method": {"name": "r²SCAN", "program": "dft", "known_error": "In our tests on 21 metals, its reflectance near 633 nm missed the measured one by 4 percentage points in the median, but by 19 to 28 in copper, TiN and AuAl₂, and in an earlier test by 38 in VN."}, "notes": ["The spectrum is that of independent particles, without local fields or spin–orbit coupling. The free electrons' damping isn't calculated, but taken as 0.1 eV. The transitions between bands are smeared by 0.1 eV, and their lifetimes, which would smooth peaks and dips, are left out.", "A reflectance is a flat surface's at normal incidence, and the colour is that of its mirror reflection in daylight. They and ε are means over polarisations. The film is free-standing and has that mean ε, and the sunlight is AM1.5G. The sphere is far smaller than the wavelength, and a value for a range is a mean over photon energy. The dip is the lowest clear local minimum from 390 to 750 nm, and its place is only rough.", "The lowest plasmon is taken as the first energy at which ε₁ rises through zero with an ε₂ under 2, or under 5 if that zero is sharp. The strongest peak of energy loss can lie far higher. Over 8 eV ε₁ often grazes zero, so the plasmon can be many eV wide, and another zero could have counted. Its energy hasn't been tested against measurement."], "structure": {"cell": {"a": 5.534, "b": 16.631, "c": 7.848}, "sites": [["Ca", "4k", 0, 0, 0.2644], ["Ca", "8n", 0, 0.3405, 0.257], ["Mg", "2b", 0.5, 0, 0], ["Mg", "4i", 0, 0.1693, 0], ["Mg", "4j", 0, 0.1748, 0.5], ["Zn", "2c", 0.5, 0, 0.5]], "relaxed_in": "r²SCAN", "starting_structure": "a calculated one from the Alexandria database"}, "values": {"unscreened_plasma_energy_of_free_electrons_eV": 5.12, "least_unscreened_plasma_energy_over_polarisations_eV": 5.02, "polarisation_of_plasmon_and_onset": "none, as they are those of the mean ε", "lowest_plasmon_eV": 10.12, "interband_onset_eV": null, "reflectance_percent": {"450 nm": 57, "550 nm": 63, "633 nm": 58, "650 nm": 58}, "permittivity_at_633_nm": {"ε1": -5.9, "ε2": 10}, "dip_in_reflectance": {"wavelength_nm": 630, "reflectance_percent": 58}, "interband_ε2": {"0.5 eV": 15, "0.75 eV": 5.4, "1 eV": 4.6, "1.25 eV": 11, "1.5 eV": 9.3, "2 eV": 10, "3 eV": 5.2, "5 eV": 1.8}, "plasmonic_quality_−ε1/ε2_at_633_nm": 0.58, "colour_CIELAB": {"L*": 82, "a*": -4, "b*": 3, "C*": 5}, "sunlight_absorbed_by_an_opaque_piece_percent": 31, "daylight_through_a_10_nm_film_percent": 40, "width_of_hyperbolic_range_eV": 0.0, "absorption_of_a_small_sphere_in_water_um2_per_um3": {"400 to 700 nm": 35, "700 to 1350 nm": 7.9}, "mean_interband_ε2_from_800_to_2500_nm": 8.1}, "ground_state": {"method": "r²SCAN", "program": "dft", "energy_above_hull_meV_per_atom": 33, "magnetic_order": "none"}, "notes_on_the_results": {"notes": ["The free electrons' plasma energy is 5.12 eV (5.1 along a, 5.0 along b and 5.2 along c). With the transitions between bands, the lowest plasmon lies at 10.12 eV, where the mean ε₁ rises through zero and ε₂, with the free electrons' part, is 0.17.", "Up to 8 eV, the mean ε₂ of the transitions between bands has local peaks of 11 at 1.3 eV and 2.8 at 5.6 eV. It is already over 1 at 0.3 eV, the lowest energy that is looked at, so no onset is given. A clear window, in which it stays under 1 just above the plasmon, is looked for only where the plasmon lies under 5 eV.", "Between 0.5 and 5 eV, a small sphere of it in water absorbs with its most prominent peak at 4.33 eV, where its cross-section for each volume is 180 μm² per μm³ and ε is −2.6 + 2.0i for the polarisation that absorbs most. The sphere's plasmon needs ε₁ near −3.5 and a small ε₂."]}, "run_times": {"this_property": ["r²SCAN single point with independent-particle optics (12 atoms, 162 k-points, 191 bands, k·p interpolation between the k-points): 3.5 min on 4 vCPUs (AMD EPYC)."]}}